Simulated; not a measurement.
{"formula": "CuBSe2", "space_group": "Pna2_1", "property": "spin–orbit splittings at the band edges", "method": {"name": "r²SCAN with spin–orbit coupling", "program": "dft", "known_error": "In our tests on 11 semiconductors with no atom heavier than tellurium, r²SCAN's split-off energies were typically 5% under the measured ones (in Carrier and Wei, arXiv:cond-mat/0403409), while its gaps are usually too narrow, and its spin splittings have had only one test against measurement (Sakano et al., arXiv:1205.3005)."}, "notes": ["The bands, and so the gap, were made self-consistent with spin–orbit coupling, with no atom moved.", "Coordinates of k are in the reciprocal axes of the conventional cell.", "The remaining notes are on the crystal's structure and ground state.", "r²SCAN puts Cu's and Ag's filled d levels too high, so such a compound's gap is typically 0.6 to 1.1 eV too narrow, and can close."], "values": {"r²SCAN_gap_without_the_coupling_eV": 1.86, "r²SCAN_gap_with_the_coupling_eV": 1.82, "valence_top_at": "Γ", "conduction_bottom_at": "near k = (0, 0, 0.33)", "valence_split_off_energy_eV": 0.17, "valence_spin_splitting_meV": 0, "valence_spin_splitting_coefficient_α_eV_Å": 0.13, "conduction_spin_splitting_meV": 0}, "structure": {"cell": {"a": 6.137, "b": 7.381, "c": 5.986}, "sites": [["Cu", "4a", 0.0876, 0.1257, 0], ["B", "4a", 0.0647, 0.6266, 0.0084], ["Se", "4a", 0.0577, 0.6044, 0.6558], ["Se", "4a", 0.1072, 0.144, 0.607]], "relaxed_in": "r²SCAN", "starting_structure": "a calculated one from the Alexandria database"}, "ground_state": {"method": "r²SCAN", "program": "dft", "energy_above_hull_meV_per_atom": 44, "magnetic_order": "none"}, "notes_on_the_results": {"notes": ["Without the coupling, the valence edge at Γ has three levels within 210 meV. With it, the second pair of levels there lies 176 meV lower than the first, and the third 312 meV lower. That fits one threefold level which the crystal field has split, with a split-off energy of 172 meV, though the levels' orbitals weren't examined.", "Without the coupling, the conduction edge isn't a threefold level that lies clear of the other bands, so it gets no split-off energy.", "Spins at the valence edge: the band's two branches lie within 1 meV of each other. Near Γ they part by 2αk, with a linear coefficient α of 0.13 eV Å along [1 0 0], 0.08 along [0 1 0], and next to nothing at right angles to both. The spins turn the opposite way to k as k goes round the point, in Dresselhaus's pattern. Their component along any one axis makes up at most 78% of their squared length, with each direction of k weighted by its splitting squared. But the spin–orbit field that splits the branches keeps less to one axis than the spins do, since they follow it more fully along some axes than along others. The field's share, which is the largest α² over the sum of α² along α's three principal axes, is 74%, and counts as the overall share. Rashba's pattern makes up 9% of the spins' squared length, with the same weights.", "Spins at the conduction edge: the band's two branches lie within 1 meV of each other. The edge lies 0.175 Å⁻¹ from the zone-boundary point k = (0, 0, 0.5), where time reversal makes them meet, and 288 meV lower than the band there. That is more than the splitting, so the edge has been moved by something else, and no linear coefficient describes it."]}, "run_times": {"this_property": ["r²SCAN+SOC single point with band energies (16 atoms, 36 k-points, with a search for the band edges over many further k-points): 77 s on 16 vCPUs (AMD EPYC)."]}}